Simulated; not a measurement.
{"formula": "Pd8Bi4S", "space_group": "Pmm2", "property": "Bader charges", "method": {"name": "r²SCAN, with Bader's analysis of the density", "program": "our DFT code", "known_error": "In our tests on over 100 crystals, our DFT code's and VASP's mean charges of an element differed by 0.01 e in the median, and by about 0.3 e at most, in perchlorates, where our DFT code's match a calculation with all the electrons."}, "notes": ["Sites are numbered by element in the order of the structure's list, and are given only where an element's atoms differ by 0.05 e or more.", "A Bader charge is not an oxidation state: in a salt it's usually smaller, and in an alloy it also counts how the atoms share the space.", "Our own script averages the atoms' charges, and gives any maximum of the density on a bond between two like atoms of a non-metal or metalloid to those atoms.", "Electrons between the atoms, as in an electride, count as an atom's unless the density has a maximum there.", "The values leave out spin–orbit coupling."], "values": {"mean_charges_e": {"Pd": -0.21, "Bi": 0.53, "S": -0.48}, "charges_of_unlike_sites_e": {"Pd1": -0.28, "Pd2": -0.27, "Pd3": -0.34, "Pd4": 0.07, "Pd5": -0.3, "Pd6": -0.02, "Pd7": -0.27, "Pd8": -0.26, "Bi1": 0.46, "Bi2": 0.53, "Bi3": 0.53, "Bi4": 0.62}, "mean_basin_volumes_Å3": {"Pd": 17.9, "Bi": 21.7, "S": 16.8}}, "structure": {"cell": {"a": 3.729, "b": 4.408, "c": 15.038}, "sites": [["Pd", "1a", 0, 0, 0], ["Pd", "1a", 0, 0, 0.3058], ["Pd", "1b", 0, 0.5, 0.1215], ["Pd", "1b", 0, 0.5, 0.7785], ["Pd", "1c", 0.5, 0, 0.4555], ["Pd", "1c", 0.5, 0, 0.7424], ["Pd", "1d", 0.5, 0.5, 0.275], ["Pd", "1d", 0.5, 0.5, 0.613], ["Bi", "1a", 0, 0, 0.6049], ["Bi", "1b", 0, 0.5, 0.4184], ["Bi", "1c", 0.5, 0, 0.1605], ["Bi", "1d", 0.5, 0.5, 0.9691], ["S", "1a", 0, 0, 0.8407]], "relaxed_in": "r²SCAN", "starting_structure": "a calculated one from the Alexandria database"}, "ground_state": {"method": "r²SCAN", "program": "our DFT code", "energy_above_hull_meV_per_atom": 105, "magnetic_order": "none"}, "run_times": {"this_property": ["Our DFT code, r²SCAN single point with Bader charges (13 atoms, 396 k-points): 35 s on 16 vCPUs (Intel Xeon)."]}}